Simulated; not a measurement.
{"formula": "Ti2FeP", "space_group": "P2_1/m", "property": "plasma frequency and Fermi velocity", "method": {"name": "r²SCAN", "program": "The DFT code and BoltzTraP2 26.3.1", "known_error": "In our tests on 28 metals, its plasma frequencies missed the measured ones by 13% in the median and were mostly too high, most of all in the magnets Fe and FeSn, at 1.7 and 2.6 times the measured."}, "notes": ["BoltzTraP2 interpolated the bands from 1778 irreducible k-points. The sums over the Fermi surface are at 300 K, without spin–orbit coupling. The plasma frequency is Drude's, unscreened. All electrons are taken to have one mean free path λ, which isn't calculated. Correlations that make electrons heavier are left out.", "These are the figures of the magnetic order that is given, and can change much with that order.", "The remaining notes are on the crystal's structure and ground state.", "r²SCAN puts the magnetic metals Cr, Fe and Co too low in energy beside many of their compounds, so one that has been made can seem unstable, most of all where that element is among its competing phases.", "r²SCAN can give a metal moments that are too large, or that the real one lacks, and can choose the wrong order."], "structure": {"cell": {"a": 4.96, "b": 3.418, "c": 7.084, "beta": 109.61}, "sites": [["Ti", "2e", 0.2115, 0.25, 0.4259], ["Ti", "2e", 0.7247, 0.25, 0.9314], ["Fe", "2e", 0.115, 0.25, 0.7844], ["P", "2e", 0.6303, 0.25, 0.2878]], "relaxed_in": "r²SCAN", "starting_structure": "a guess, made by putting other elements into a known structure and scaling its cell"}, "values": {"plasma_frequency_eV": 2.23, "rms_fermi_velocity_1e5_m_per_s": 2.16, "resistivity_times_mean_free_path_1e-16_ohm_m2": 22.9, "lowest_plasma_frequency_eV": 1.97, "highest_plasma_frequency_eV": 2.4, "resistivity_times_mean_free_path_along_best_axis_1e-16_ohm_m2": 20.5, "resistivity_times_mean_free_path_along_worst_axis_1e-16_ohm_m2": 28.7}, "ground_state": {"method": "r²SCAN", "program": "dft", "energy_above_hull_meV_per_atom": 180, "magnetic_order": "antiferromagnetic"}, "notes_on_the_results": {"notes": ["The plasma frequency is 2.40 eV along b, 2.31 at 21° from [101] and 1.97 along [10−1], with a root mean square of 2.23. On their own k-mesh, these sums have 0.58 states per eV and atom at the Fermi level.", "The resistivity times λ is 20.5 × 10⁻¹⁶ Ω m² along b, 21.1 at 18° from [101] and 28.7 at 3° from [10−1], with a harmonic mean of 22.9."]}, "run_times": {"this_property": ["r²SCAN single point with band energies, 11 runs (16 atoms, 384 k-points, spin-polarised): from 60 s (bands at 248 k-points) to 3.0 min (bands at 445 k-points) on 16 vCPUs (Intel Xeon), summing to 18 min.", "BoltzTraP2, band interpolation and Boltzmann transport, 4 runs (16 atoms, 18 bands): from 4 s (96 irreducible k-points) to 18 s (1,778 irreducible k-points) on 4 vCPUs (AMD EPYC), summing to 36 s.", "Together these used 4.8 vCPU-hours."]}}